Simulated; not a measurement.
{"formula": "PtCu3Au2", "space_group": "Cmmm", "property": "electric field gradients and quadrupole couplings", "method": {"name": "r²SCAN", "program": "dft", "known_error": "These runs use's own PAW data, which differ from the ground state's."}, "notes": ["The gradients are for atoms at rest. Vzz is the tensor's principal value of largest size. A coupling is the size of eQVzz/h, for the isotope's tabulated quadrupole moment Q (Stone, IAEA, INDC(NDS)-0833, 2021). A site's number counts its element's sites in the structure's order.", "Spin–orbit coupling is left out, which can move the gradients at and beside Pt and Au. In our tests it moved some heavy elements' by next to nothing, and Bi's in Bi₂Se₃ by over half.", "At Pt, Cu1 and Cu2, a coarser mesh of k-points may change the gradient by up to a quarter, or by 0.04 × 10²¹ V/m² where it is small.", "We haven't compared a gradient at Pt with measurement, so the known error doesn't cover it."], "caution": "Some of these results are doubtful; see the notes after them.", "values": {"sites": {"Pt": {"Vzz_1e21_V_per_m2": 9.0, "asymmetry": 0.08}, "Cu1": {"Vzz_1e21_V_per_m2": 1.07, "asymmetry": 0.29, "isotope": "63Cu", "quadrupole_coupling_size_MHz": 5.68, "highest_NQR_line_MHz": 2.88}, "Cu2": {"Vzz_1e21_V_per_m2": 0.69, "asymmetry": 0.62, "isotope": "63Cu", "quadrupole_coupling_size_MHz": 3.68, "highest_NQR_line_MHz": 1.96}, "Au1": {"Vzz_1e21_V_per_m2": 15.3, "asymmetry": 0.16, "Vzz_axis": "along c", "isotope": "197Au", "quadrupole_coupling_size_MHz": 202, "highest_NQR_line_MHz": 101}, "Au2": {"Vzz_1e21_V_per_m2": 8.96, "asymmetry": 0.12, "Vzz_axis": "along c", "isotope": "197Au", "quadrupole_coupling_size_MHz": 118, "highest_NQR_line_MHz": 59.4}, "Au3": {"Vzz_1e21_V_per_m2": 6.07, "asymmetry": 0.13, "Vzz_axis": "along c", "isotope": "197Au", "quadrupole_coupling_size_MHz": 80.3, "highest_NQR_line_MHz": 40.3}}}, "structure": {"cell": {"a": 4.003, "b": 12, "c": 7.054}, "sites": [["Pt", "4i", 0, 0.1677, 0], ["Cu", "4k", 0, 0, 0.244], ["Cu", "8n", 0, 0.3315, 0.2439], ["Au", "2b", 0.5, 0, 0], ["Au", "2c", 0.5, 0, 0.5], ["Au", "4j", 0, 0.1661, 0.5]], "relaxed_in": "r²SCAN", "starting_structure": "a calculated one from the Alexandria database"}, "ground_state": {"method": "r²SCAN", "program": "dft", "energy_above_hull_meV_per_atom": 0, "magnetic_order": "none"}, "notes_on_the_results": {"notes": ["At Au2, a coarser mesh of k-points changes the gradient by 6%.", "At Au3, a coarser mesh of k-points changes the gradient by 12%.", "By Löwdin's projections in the DFT code, Au1's d orbitals hold 9.72 electrons, and dxy + dx²−y² − (dxz + dyz)/2 − dz² is −0.03, with z along the axis of Vzz; Au2's d orbitals hold 9.75 electrons, and dxy + dx²−y² − (dxz + dyz)/2 − dz² is −0.02, with z along the axis of Vzz; Au3's d orbitals hold 9.75 electrons, and dxy + dx²−y² − (dxz + dyz)/2 − dz² is −0.02, with z along the axis of Vzz. These counts move charge from anions to cations, so they compare only between sites with like neighbours, and to about 0.03 electron. A positive imbalance makes Vzz more positive, but uneven p orbitals, which aren't counted, often outweigh it.", "The gradient at Pt is what is left of large parts that cancel.", "The gradient at Au1, Au2 and Au3 is less sure than the known error says. Those of linear gold(I) were 11 to 38% too small, and those of square-planar gold(III) up to 1.9 mm/s off, most of all where the measured one is near zero."]}, "run_times": {"this_property": ["r²SCAN single point with electric field gradients (12 atoms, 1,120 k-points): 2.5 min on 4 vCPUs (Intel Xeon).", "r²SCAN single point with electric field gradients on a coarser k-mesh as a check (12 atoms, 540 k-points): 86 s on 4 vCPUs (Intel Xeon).", "r²SCAN single point (12 atoms, 540 k-points): 19 s on 16 vCPUs (AMD EPYC).", "Together these used 21 vCPU-minutes."]}}